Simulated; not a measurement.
{"formula": "Ta3WMo2", "space_group": "P4/mmm", "property": "optical response and colour of a metal", "method": {"name": "r²SCAN", "program": "dft", "known_error": "In our tests on 21 metals, its reflectance near 633 nm missed the measured one by 4 percentage points in the median, but by 19 to 28 in copper, TiN and AuAl₂, and in an earlier test by 38 in VN."}, "notes": ["The spectrum is that of independent particles, without local fields or spin–orbit coupling. The free electrons' damping isn't calculated, but taken as 0.1 eV. The transitions between bands are smeared by 0.1 eV, and their lifetimes, which would smooth peaks and dips, are left out.", "A reflectance is a flat surface's at normal incidence, and the colour is that of its mirror reflection in daylight. They and ε are means over polarisations. The film is free-standing and has that mean ε, and the sunlight is AM1.5G. The sphere is far smaller than the wavelength, and a value for a range is a mean over photon energy. The dip is the lowest clear local minimum from 390 to 750 nm, and its place is only rough.", "The lowest plasmon is taken as the first energy at which ε₁ rises through zero with an ε₂ under 2, or under 5 if that zero is sharp. The strongest peak of energy loss can lie far higher. Over 8 eV ε₁ often grazes zero, so the plasmon can be many eV wide, and another zero could have counted. Its energy hasn't been tested against measurement."], "structure": {"cell": {"a": 3.219, "c": 9.664}, "sites": [["Ta", "1a", 0, 0, 0], ["Ta", "2g", 0, 0, 0.3322], ["W", "1d", 0.5, 0.5, 0.5], ["Mo", "2h", 0.5, 0.5, 0.1665]], "relaxed_in": "r²SCAN", "starting_structure": "a calculated one from the Alexandria database"}, "values": {"unscreened_plasma_energy_of_free_electrons_eV": 7.6, "least_unscreened_plasma_energy_over_polarisations_eV": 7.08, "polarisation_of_plasmon_and_onset": "none, as they are those of the mean ε", "lowest_plasmon_eV": 14.95, "interband_onset_eV": null, "reflectance_percent": {"450 nm": 49, "550 nm": 49, "633 nm": 54, "650 nm": 55}, "permittivity_at_633_nm": {"ε1": -3.1, "ε2": 15}, "dip_in_reflectance": {"wavelength_nm": 490, "reflectance_percent": 47}, "interband_ε2": {"0.5 eV": 40, "0.75 eV": 31, "1 eV": 26, "1.25 eV": 26, "1.5 eV": 24, "2 eV": 15, "3 eV": 18, "5 eV": 19}, "plasmonic_quality_−ε1/ε2_at_633_nm": 0.2, "colour_CIELAB": {"L*": 76, "a*": 3, "b*": 1, "C*": 4}, "sunlight_absorbed_by_an_opaque_piece_percent": 34, "daylight_through_a_10_nm_film_percent": 27, "width_of_hyperbolic_range_eV": 0.0, "absorption_of_a_small_sphere_in_water_um2_per_um3": {"400 to 700 nm": 14, "700 to 1350 nm": 4.2}, "mean_interband_ε2_from_800_to_2500_nm": 28}, "ground_state": {"method": "r²SCAN", "program": "dft", "energy_above_hull_meV_per_atom": 5, "magnetic_order": "none"}, "notes_on_the_results": {"notes": ["The free electrons' plasma energy is 7.60 eV (7.9 across c and 7.1 along c). The mean ε₁ first rises through zero at 2.15 eV, but with an ε₂ of 16 that is too damped to count as a plasmon. The lowest zero that is sharp, or has little loss, is the plasmon at 14.95 eV.", "Up to 8 eV, the mean ε₂ of the transitions between bands has a local peak of 20 at 4.7 eV. It is already over 1 at 0.3 eV, the lowest energy that is looked at, so no onset is given. A clear window, in which it stays under 1 just above the plasmon, is looked for only where the plasmon lies under 5 eV.", "The absorption of a small sphere of it in water has no strong, clear peak between 0.5 and 5 eV, but rises to 28 μm² per μm³ by 5 eV. The sphere's plasmon needs ε₁ near −3.5 and a small ε₂.", "From 4.55 eV to 4.68 eV, ε₁ is negative for one polarisation and positive for another. But to count as hyperbolic it has to be larger in size than ε₂ in both, and no such range is 0.05 eV wide. Within that stretch it comes nearest at 4.63 eV, where ε is 0.46 + 19i across c and −0.53 + 20i along c."]}, "run_times": {"this_property": ["r²SCAN single point with independent-particle optics (6 atoms, 588 k-points, 147-point k-mesh for the optics, 103 bands, k·p interpolation between the k-points): 61 s on 4 vCPUs (AMD EPYC)."]}}